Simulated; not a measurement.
{"formula": "Ag2PbP2O7", "space_group": "P-1", "property": "relaxed structure and formation energy", "method": {"name": "r²SCAN", "program": "dft", "known_error": "On oxides and halides in our tests, it missed measured formation enthalpies by 0.07 eV per atom and volumes by 1% on average. Its competing phases and elements may have used any of our builds. Put on one zero, their energies agreed within 0.13 meV per atom in nine of ten, but about one magnetic run in fifty ended in another state."}, "notes": ["The values with spin–orbit coupling rest on a further run, with no atom moved. All the others leave it out. In our tests on four compounds of Pb, formation energies lay 0.12 eV per atom below measured enthalpies on average without the coupling, and 0.03 below with it.", "The hull is built from a list of measured and predicted phases of these elements, in the same method. Most of those were relaxed by a learned potential and then loosely by DFT, which in a few left the potential's cell as it was.", "In our tests the cohesive energies of 22 transition metals missed by 0.4 eV per atom on average, and a compound carries its elements' errors in proportion.", "Without spin–orbit coupling, which lowers free atoms of Tl, Pb, Bi and Po, the cohesive energy is too high.", "A label such as Ag1 counts that element's sites, in the structure's order.", "The formation energy is relative to fcc Ag, fcc Pb, black P (measured enthalpies usually start from red P or else from white P, which lies higher) and O₂ molecules.", "Our list of phases has no other structure of this formula, so none was compared.", "r²SCAN puts Cu's and Ag's filled d levels too high, so such a compound's gap is typically 0.8 to 1.5 eV too narrow, and can close."], "values": {"formation_energy_eV_per_atom": -1.746, "energy_above_hull_meV_per_atom": 4, "cohesive_energy_eV_per_atom": 4.68, "band_gap_eV": 2.76, "gap_is_direct": false, "least_direct_gap_eV": 2.89, "density_g_per_cm3": 5.93, "volume_Å3_per_atom": 13.93, "magnetic_order": "none", "formation_energy_with_spin_orbit_eV_per_atom": -1.716, "band_gap_with_spin_orbit_eV": 2.7, "least_direct_gap_with_spin_orbit_eV": 2.83, "dimensions_of_bonding": 3, "is_polar": false, "nearest_neighbours_Å": {"P–O": 1.51, "Ag–O": 2.3, "Pb–O": 2.34}, "neighbours": {"Ag1": "5 O at 2.32 to 2.66 Å and 2 Ag at 3.07 and 3.09 Å [1 more O at 3.10 Å]", "Ag2": "4 O at 2.30 to 2.56 Å and 2 Ag at 3.07 and 3.09 Å [AgO₄, with angles of 71 to 129°]", "Pb": "5 O at 2.34 to 2.72 Å [2 more O at 3.10 to 3.18 Å]", "P1 and P2": "4 O at 1.51 to 1.63 Å", "O1": "1 P at 1.52 Å, 1 Ag at 2.30 Å (P–O–Ag 113°) and 1 Pb at 2.72 Å", "O2": "1 P at 1.54 Å, 1 Pb at 2.39 Å and 2 Ag at 2.40 and 2.56 Å", "O3": "1 P at 1.52 Å, 2 Ag at 2.32 and 2.66 Å and 1 Pb at 2.61 Å", "O4": "1 P at 1.52 Å and 3 Ag (1 at 2.33, 1 at 2.47 and 1 at 2.53 Å)", "O5": "1 P at 1.51 Å and 1 Pb at 2.45 Å (P–O–Pb 130°)", "O6": "1 P at 1.53 Å, 1 Pb at 2.34 Å and 1 Ag at 2.44 Å", "O7": "2 P at 1.63 Å (127° apart)"}, "shortest_distances_of_other_pairs_Å": {"Ag–Pb": 3.73, "Pb–Pb": 3.77}, "lowest_mixture_of_other_formulas": [{"formula": "Pb3P4O13", "space_group": "P-1", "share_of_atoms": 0.556, "formation_energy_eV_per_atom": -2.163, "structure_is_from": "the Materials Project"}, {"formula": "Ag3PO4", "space_group": "C2/c", "share_of_atoms": 0.444, "formation_energy_eV_per_atom": -1.234, "structure_is_by_analogy": true}], "energy_above_that_mixture_meV_per_atom": 4}, "measured": ["Measured at an unlisted temperature: a = 5.502 Å, b = 7.008 Å, c = 10.018 Å, α = 106.63°, β = 93.89° and γ = 110.68° (Dridi et al., Materials Letters, 2001; COD 1509702). The relaxed volume is 1.7% smaller. In the measured cell, the relaxed fractional coordinates put the farthest atom 0.35 Å from its measured place.", "Measured: volume 14.17 Å³/atom (diffraction)."], "structure": {"cell": {"a": 5.333, "b": 6.976, "c": 10.257, "alpha": 106.1, "beta": 91.84, "gamma": 112.56}, "sites": [["Ag", "2i", 0.0915, 0.2752, 0.0301], ["Ag", "2i", 0.3246, 0.5717, 0.8191], ["Pb", "2i", 0.1455, 0.1395, 0.3696], ["P", "2i", 0.2791, 0.6623, 0.3626], ["P", "2i", 0.5068, 0.8858, 0.1645], ["O", "2i", 0.0308, 0.7131, 0.3392], ["O", "2i", 0.2366, 0.431, 0.274], ["O", "2i", 0.1956, 0.0307, 0.8602], ["O", "2i", 0.3124, 0.6776, 0.0548], ["O", "2i", 0.3827, 0.7087, 0.5112], ["O", "2i", 0.3986, 0.0647, 0.1944], ["O", "2i", 0.473, 0.1743, 0.6944]], "relaxed_in": "r²SCAN", "before_relaxation": {"source": "a measured one from the Crystallography Open Database", "space_group": "P-1", "cell": {"a": 5.502, "b": 7.008, "c": 10.018, "alpha": 106.63, "beta": 93.89, "gamma": 110.68}, "sites": [["Ag", "2i", 0.0861, 0.2666, 0.0191], ["Ag", "2i", 0.338, 0.601, 0.7953], ["Pb", "2i", 0.1377, 0.1339, 0.3721], ["P", "2i", 0.2689, 0.653, 0.3664], ["P", "2i", 0.4902, 0.8699, 0.1647], ["O", "2i", 0.0235, 0.7056, 0.3362], ["O", "2i", 0.219, 0.4188, 0.2737], ["O", "2i", 0.2242, 0.0382, 0.8516], ["O", "2i", 0.3333, 0.6603, 0.049], ["O", "2i", 0.3641, 0.6955, 0.519], ["O", "2i", 0.365, 0.0389, 0.1907], ["O", "2i", 0.4915, 0.1879, 0.6882]]}}, "notes_on_the_results": {"notes": ["DFT reaches this structure both by itself and after a learned potential has taken the relaxation's first steps. No distortion of lower symmetry was looked for, except any that an order of spins or orbitals brings, so the crystal may be unstable against one.", "Through its 5 O, Ag1 shares edges with 2 Ag and 1 Pb, and corners with 3 Ag (Ag–O–Ag 77 to 87°), 1 Pb and 5 P. Through its 4 O, Ag2 shares an edge with 1 Pb, and corners with 3 Ag (Ag–O–Ag 77 to 87°), 1 Pb and 4 P. Through its 5 O, Pb shares edges with 2 Ag, and corners with 2 Ag and 5 P. Through its 4 O, P1 shares corners with 3 Ag, 3 Pb and 1 P (P–O–P 127°). Through its 4 O, P2 shares corners with 6 Ag, 2 Pb and 1 P (P–O–P 127°).", "The Ag₃PO₄ in the mixture lies 12 meV per atom below a measured form, which is in space group P-43n (COD 1007043).", "No moments survive from a start with parallel spins.", "The band gap is indirect, from a point near k = (−0.36, 0.26, 0.01) to the zone-boundary point k = (0, 0, 0.5). The least direct gap lies at the zone-boundary point k = (0, 0, 0.5). Here k is in the reciprocal axes of the conventional cell."]}, "run_times": {"relaxation_and_ground_state": ["The learned potential PET-MAD, first guess at the structure, which DFT may not use (24 atoms): 18 s on 4 vCPUs (Intel Xeon).", "r²SCAN single point, 3 runs (24 atoms): from 9 s (30 k-points, spin-polarised) to 18 s (140 k-points) on 16 vCPUs (AMD EPYC), summing to 39 s.", "r²SCAN single point (24 atoms, 24 k-points): 19 s on 4 vCPUs (AMD EPYC).", "r²SCAN relaxation, 2 runs (24 atoms, 8 steps): 13 s (24 k-points) and 15 s (30 k-points) on 16 vCPUs (AMD EPYC).", "r²SCAN single point with band energies, 3 runs (24 atoms, 30 k-points): from 8 s (bands at 37 k-points) to 21 s (bands at 115 k-points) on 16 vCPUs (AMD EPYC), summing to 38 s.", "r²SCAN+SOC single point with band energies (24 atoms, 24 k-points, bands at 14 k-points): 28 s on 16 vCPUs (AMD EPYC).", "Together these used 38 vCPU-minutes."]}}